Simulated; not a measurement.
{"formula": "PdTe2", "space_group": "Cmc2_1", "property": "orbital make-up of the electronic states", "method": {"name": "r²SCAN+rVV10, with Löwdin's projections of the states", "program": "our DFT code", "known_error": "In our tests on 61 crystals, our DFT code and VASP agreed within 0.05 eV on a centre and 1 point on a share nine times in ten, but another choice of orbitals often changes a share by 10 to 60% of itself, and typically moves a centre by 0.1 eV, or by 0.3 for an early metal's d and 0.7 for a metal's p."}, "notes": ["Our DFT code projects the states on free atoms' orbitals, made orthogonal by Löwdin's method, and our own script averages over energy, so counts and shares are approximate.", "A shell's centre is the mean energy of the middle 80% of its filled states, over all its element's atoms, and its marks are the means around their 10% and 90% points. Its count includes its share of the bonds, so a formally empty shell has one too.", "Energies are from the Fermi level, and states are counted down to −12 eV, or −17 for Te 5s and Te 5p. A shell may have gaps between its marks, so its centre is a mean and needn't be a level. Weight in a distant band can pull a mark far out, and the centre too.", "Densities of states are of both spins, and are converged to about 5%, except beside narrow peaks and in dips. Those at the Fermi level are averaged over about 0.1 eV, so beside a steep edge they take in its tail.", "The rest of the states lies in shells that aren't named, such as most elements' outer s, or in no orbital, as between the atoms. Most metals' empty p shells aren't projected on, so their neighbours' counts and shares take in part of that weight.", "These states are calculated without spin–orbit coupling, which would split Te 5p."], "caution": "The crystal's structure or ground state is in some doubt; see the notes after the results.", "values": {"filled_shells": {"Pd 4d": {"electrons_per_atom": 9.1, "centre_eV": -4.04, "lower_mark_eV": -5.5, "upper_mark_eV": -2.4}, "Te 5s": {"electrons_per_atom": 1.9, "centre_eV": -11.71, "lower_mark_eV": -12.8, "upper_mark_eV": -7.0}, "Te 5p": {"electrons_per_atom": 4.1, "centre_eV": -3.37, "lower_mark_eV": -5.8, "upper_mark_eV": -1.0}}, "states_at_the_fermi_level_per_eV_per_atom": 0.45, "mean_states_per_eV_per_atom_in_ranges_from_the_fermi_level": {"−1.5 to 0 eV": 0.43, "−0.3 to 0 eV": 0.31, "0 to 0.3 eV": 0.63, "0 to 1.5 eV": 0.68}, "shares_at_the_fermi_level_percent": {"Te 5p": 69, "Pd 4d": 23, "Te 5s": 4, "the rest": 4}, "states_at_the_fermi_level_per_eV_per_atom_of_its_element": {"Pd 4d": 0.3, "Te 5s": 0.027, "Te 5p": 0.47}}, "structure": {"cell": {"a": 4.011, "b": 6.955, "c": 11.019}, "sites": [["Pd", "4a", 0, 0.1643, 0], ["Te", "4a", 0, 0.1691, 0.3747], ["Te", "4a", 0, 0.5024, 0.6256]], "relaxed_in": "r²SCAN+rVV10", "starting_structure": "a calculated one from the Open Quantum Materials Database"}, "ground_state": {"method": "r²SCAN+rVV10", "program": "our DFT code", "energy_above_hull_meV_per_atom": 33, "magnetic_order": "none"}, "notes_on_the_results": {"notes": ["Within 1.5 eV of the Fermi level the density of states, per eV and atom and averaged over about 0.1 eV, is highest (1.06) at the upper end of that range. Within 1.5 eV of the Fermi level it is lowest (0.24) at −0.35 eV.", "The remaining notes are on the crystal's structure and ground state.", "The crystal's relaxation moved far from the starting structure.", "The crystal's structure is within 0.1 Å of space group P6_3mc.", "The crystal lies 33 meV per atom above another structure of this formula, a measured one (COD 2004955) in space group P-3m1."]}, "run_times": {"this_property": ["Our DFT code, r²SCAN+rVV10 single point with density of states (6 atoms, 400 k-points, 2,166-point k-mesh for the density of states): 34 s on 16 vCPUs (AMD EPYC)."]}}